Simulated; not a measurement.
{"material": "amorphous Al₀.₈Ge₀.₂O₁.₆ on 4H-SiC", "family": "amorphous insulators on GaN and silicon carbide", "design": {"channel": "4H-SiC", "host": "Al", "guest": "Ge", "share": 0.2, "nitrogen": 0}, "what": "one periodic stack of amorphous Al₀.₈Ge₀.₂O₁.₆ and 4H-SiC(0001), with two interfaces", "formula": "Al36C120Ge9H24O84Si120", "method": "Quenched from the melt with the learned potential PET-MAD, and partly relaxed in r²SCAN with the channel's inner planes held. The barriers use this stack's line-up, HSE06 edges for the channel, and dielectric-dependent PBE0 edges for the vibrating glass. The channel is two mirrored halves, whose backs are capped with hydrogen and face each other across a gap.", "check_against_measurements": {"summary": "Barriers for holes were compared with 18 photoemission values from three groups, mostly of simple oxides on GaN. A change of insulator within one group's values was 0.63 eV off, against 1.03 eV for predicting no change, but among the metal oxides alone it was hardly better than predicting no change. Barriers for electrons failed the same check (1.6 eV off, no better than no change), and oxynitrides, the interface's own dipole and the other properties are unchecked.", "properties": {"barrier for holes": {"bar": "missed, with an error in a change of 0.63 eV, where 0.5 was allowed and predicting no change gives 1.03", "least_change_taken_as_resolved": "0.65 eV"}}, "failed": {"barrier for electrons": "an error in a change of 1.63 eV, against a bar of 0.50 and 1.60 for predicting no change"}}, "known_limit": "Against 12 measured cases on GaN and SiC, ten of this method's conduction edges were within about 0.8 eV, as often high as low. MgO's was about 3 eV too low, and that of an oxide of Al and Ti 1.5 eV too high. So a change in the barrier for electrons between insulators was no better than predicting none.", "caveats": ["By our own rule, a cell is partly crystallised if its cations' strongest Bragg peak is over half a perfect crystal's. Glassy ones have 0.15 to 0.4 of it, and some lie between.", "The hybrid's gaps of these glasses can miss those of real films by about 2 eV either way. Silica's is 9.9 eV against a measured 8.9 (Afanas'ev and Stesmans, 2000), and MgO's barriers on GaN are 2.3 eV for holes and 0.1 for electrons, against a measured 1.2 and 2.8 (Supardan and colleagues, 2019)."], "against_photoemission": "This very pair wasn't compared. In the check's Al₂O₃ on 4H-SiC, the insulator's conduction edge over the channel's valence edge is 0.82 eV below one group's measured value, and the barrier for holes is 0.71 eV above one group's measured value. This design may miss by another amount.", "quench_ps": 13.8, "partly_crystallised": false, "strongest_bragg_peak_of_the_cations": 0.209, "barriers_ev": {"electrons": -0.053, "holes": 3.713}, "r2scan_gap_at_one_k_point_ev": 2.334, "largest_force_left_ev_angstrom": 0.134, "structure_from_learned_potential": {"lattice_angstrom": [[9.228, 5.328, 0.0], [-9.228, 5.328, 0.0], [0.0, 0.0, 45.24]], "sites_fractional": [["Si", 0.0012, 0.5071, 0.607], ["Si", 0.1669, 0.8367, 0.6063], ["Si", 0.0025, 0.0065, 0.6045], ["Si", 0.1709, 0.3392, 0.6058], ["Si", 0.3354, 0.6708, 0.6057], ["Si", 0.3343, 0.1696, 0.6057], ["Si", 0.4996, 0.5045, 0.6058], ["Si", 0.6659, 0.8353, 0.6073], ["Si", 0.5042, 0.0077, 0.6071], ["Si", 0.6711, 0.3354, 0.6061], ["Si", 0.836, 0.6747, 0.6061], ["Si", 0.8376, 0.1737, 0.605], ["C", 0.1673, 0.6707, 0.5927], ["C", 0.3337, 0.0024, 0.5925], ["C", 0.1692, 0.1714, 0.5913], ["C", 0.3348, 0.5037, 0.5911], ["C", 0.5028, 0.839, 0.5926], ["C", 0.5026, 0.3368, 0.593], ["C", 0.6678, 0.6703, 0.5924], ["C", 0.8326, 0.0021, 0.5924], ["C", 0.6698, 0.1708, 0.5911], ["C", 0.8347, 0.5059, 0.5926], ["C", 0.0021, 0.8383, 0.5916], ["C", 0.0048, 0.3418, 0.592], ["Si", 0.1665, 0.667, 0.5505], ["Si", 0.3331, 0.0001, 0.5505], ["Si", 0.1671, 0.1674, 0.55], ["Si", 0.3333, 0.5003, 0.55], ["Si", 0.5009, 0.8347, 0.5507], ["Si", 0.5005, 0.3338, 0.5506], ["Si", 0.6667, 0.6673, 0.5504], ["Si", 0.8324, 0.9998, 0.5504], ["Si", 0.667, 0.167, 0.5501], ["Si", 0.8334, 0.5009, 0.5505], ["Si", 0.0004, 0.834, 0.55], ["Si", 0.0011, 0.3355, 0.5503], ["C", 0.1667, 0.5, 0.5363], ["C", 0.3333, 0.8333, 0.5363], ["C", 0.1667, 1.0, 0.5363], ["C", 0.3333, 0.3333, 0.5363], ["C", 0.5, 0.6667, 0.5363], ["C", 0.5, 0.1667, 0.5363], ["C", 0.6667, 0.5, 0.5363], ["C", 0.8333, 0.8333, 0.5363], ["C", 0.6667, 1.0, 0.5363], ["C", 0.8333, 0.3333, 0.5363], ["C", 0.0, 0.6667, 0.5363], ["C", 0.0, 0.1667, 0.5363], ["Si", 0.1667, 0.5, 0.4944], ["Si", 0.3333, 0.8333, 0.4944], ["Si", 0.1667, 1.0, 0.4944], ["Si", 0.3333, 0.3333, 0.4944], ["Si", 0.5, 0.6667, 0.4944], ["Si", 0.5, 0.1667, 0.4944], ["Si", 0.6667, 0.5, 0.4944], ["Si", 0.8333, 0.8333, 0.4944], ["Si", 0.6667, 1.0, 0.4944], ["Si", 0.8333, 0.3333, 0.4944], ["Si", 0.0, 0.6667, 0.4944], ["Si", 0.0, 0.1667, 0.4944], ["C", 0.1667, 0.6667, 0.4805], ["C", 0.3333, 0.0, 0.4805], ["C", 0.1667, 0.1667, 0.4805], ["C", 0.3333, 0.5, 0.4805], ["C", 0.5, 0.8333, 0.4805], ["C", 0.5, 0.3333, 0.4805], ["C", 0.6667, 0.6667, 0.4805], ["C", 0.8333, 0.0, 0.4805], ["C", 0.6667, 0.1667, 0.4805], ["C", 0.8333, 0.5, 0.4805], ["C", 0.0, 0.8333, 0.4805], ["C", 0.0, 0.3333, 0.4805], ["Si", 0.1667, 0.6667, 0.4388], ["Si", 0.3333, 0.0, 0.4388], ["Si", 0.1667, 0.1667, 0.4388], ["Si", 0.3333, 0.5, 0.4388], ["Si", 0.5, 0.8333, 0.4388], ["Si", 0.5, 0.3333, 0.4388], ["Si", 0.6667, 0.6667, 0.4388], ["Si", 0.8333, 0.0, 0.4388], ["Si", 0.6667, 0.1667, 0.4388], ["Si", 0.8333, 0.5, 0.4388], ["Si", 0.0, 0.8333, 0.4388], ["Si", 0.0, 0.3333, 0.4388], ["C", 1.0, 0.5, 0.425], ["C", 0.1667, 0.8333, 0.425], ["C", 0.0, 0.0, 0.425], ["C", 0.1667, 0.3333, 0.425], ["C", 0.3333, 0.6667, 0.425], ["C", 0.3333, 0.1667, 0.425], ["C", 0.5, 0.5, 0.425], ["C", 0.6667, 0.8333, 0.425], ["C", 0.5, 1.0, 0.425], ["C", 0.6667, 0.3333, 0.425], ["C", 0.8333, 0.6667, 0.425], ["C", 0.8333, 0.1667, 0.425], ["Si", 1.0, 0.5, 0.3831], ["Si", 0.1667, 0.8333, 0.3831], ["Si", 0.0, 0.0, 0.3831], ["Si", 0.1667, 0.3333, 0.3831], ["Si", 0.3333, 0.6667, 0.3831], ["Si", 0.3333, 0.1667, 0.3831], ["Si", 0.5, 0.5, 0.3831], ["Si", 0.6667, 0.8333, 0.3831], ["Si", 0.5, 1.0, 0.3831], ["Si", 0.6667, 0.3333, 0.3831], ["Si", 0.8333, 0.6667, 0.3831], ["Si", 0.8333, 0.1667, 0.3831], ["C", 0.1667, 0.6667, 0.3692], ["C", 0.3333, 0.0, 0.3692], ["C", 0.1667, 0.1667, 0.3692], ["C", 0.3333, 0.5, 0.3692], ["C", 0.5, 0.8333, 0.3692], ["C", 0.5, 0.3333, 0.3692], ["C", 0.6667, 0.6667, 0.3692], ["C", 0.8333, 0.0, 0.3692], ["C", 0.6667, 0.1667, 0.3692], ["C", 0.8333, 0.5, 0.3692], ["C", 0.0, 0.8333, 0.3692], ["C", 0.0, 0.3333, 0.3692], ["H", 0.1667, 0.6667, 0.3455], ["H", 0.3333, 0.0, 0.3455], ["H", 0.1667, 0.1667, 0.3455], ["H", 0.3333, 0.5, 0.3455], ["H", 0.5, 0.8333, 0.3455], ["H", 0.5, 0.3333, 0.3455], ["H", 0.6667, 0.6667, 0.3455], ["H", 0.8333, 0.0, 0.3455], ["H", 0.6667, 0.1667, 0.3455], ["H", 0.8333, 0.5, 0.3455], ["H", 0.0, 0.8333, 0.3455], ["H", 0.0, 0.3333, 0.3455], ["Si", 0.0028, 0.505, 0.0001], ["Si", 0.1659, 0.8347, 1.0], ["Si", 0.999, 0.0048, 0.0006], ["Si", 0.1633, 0.3328, 0.0013], ["Si", 0.3315, 0.6759, 0.9984], ["Si", 0.3342, 0.1682, 0.0021], ["Si", 0.4973, 0.5029, 0.0006], ["Si", 0.6666, 0.8372, 0.9989], ["Si", 0.4952, 0.9994, 0.997], ["Si", 0.6667, 0.3463, 0.9989], ["Si", 0.837, 0.6737, 0.0019], ["Si", 0.8351, 0.1736, 0.998], ["C", 0.1655, 0.6696, 0.0146], ["C", 0.3334, 0.0013, 0.0139], ["C", 0.166, 0.1683, 0.0148], ["C", 0.3302, 0.5039, 0.0128], ["C", 0.5014, 0.838, 0.0131], ["C", 0.4993, 0.3378, 0.0148], ["C", 0.6654, 0.6689, 0.0136], ["C", 0.8327, 0.0063, 0.0133], ["C", 0.6655, 0.1721, 0.01], ["C", 0.8358, 0.5055, 0.0142], ["C", 0.0019, 0.8401, 0.0142], ["C", 0.999, 0.3354, 0.0138], ["Si", 0.1666, 0.6672, 0.0557], ["Si", 0.3337, 0.9997, 0.0555], ["Si", 0.1663, 0.1666, 0.0562], ["Si", 0.3327, 0.5011, 0.0553], ["Si", 0.5002, 0.8344, 0.0549], ["Si", 0.5004, 0.3343, 0.056], ["Si", 0.6659, 0.6668, 0.0556], ["Si", 0.8328, 0.0015, 0.0553], ["Si", 0.6662, 0.1671, 0.0542], ["Si", 0.8338, 0.5009, 0.0557], ["Si", 0.0007, 0.8347, 0.0559], ["Si", 0.9996, 0.3333, 0.0557], ["C", 0.1667, 0.5, 0.0694], ["C", 0.3333, 0.8333, 0.0694], ["C", 0.1667, 1.0, 0.0694], ["C", 0.3333, 0.3333, 0.0694], ["C", 0.5, 0.6667, 0.0694], ["C", 0.5, 0.1667, 0.0694], ["C", 0.6667, 0.5, 0.0694], ["C", 0.8333, 0.8333, 0.0694], ["C", 0.6667, 1.0, 0.0694], ["C", 0.8333, 0.3333, 0.0694], ["C", 0.0, 0.6667, 0.0694], ["C", 0.0, 0.1667, 0.0694], ["Si", 0.1667, 0.5, 0.1113], ["Si", 0.3333, 0.8333, 0.1113], ["Si", 0.1667, 1.0, 0.1113], ["Si", 0.3333, 0.3333, 0.1113], ["Si", 0.5, 0.6667, 0.1113], ["Si", 0.5, 0.1667, 0.1113], ["Si", 0.6667, 0.5, 0.1113], ["Si", 0.8333, 0.8333, 0.1113], ["Si", 0.6667, 1.0, 0.1113], ["Si", 0.8333, 0.3333, 0.1113], ["Si", 0.0, 0.6667, 0.1113], ["Si", 0.0, 0.1667, 0.1113], ["C", 0.1667, 0.6667, 0.1253], ["C", 0.3333, 0.0, 0.1253], ["C", 0.1667, 0.1667, 0.1253], ["C", 0.3333, 0.5, 0.1253], ["C", 0.5, 0.8333, 0.1253], ["C", 0.5, 0.3333, 0.1253], ["C", 0.6667, 0.6667, 0.1253], ["C", 0.8333, 0.0, 0.1253], ["C", 0.6667, 0.1667, 0.1253], ["C", 0.8333, 0.5, 0.1253], ["C", 0.0, 0.8333, 0.1253], ["C", 0.0, 0.3333, 0.1253], ["Si", 0.1667, 0.6667, 0.167], ["Si", 0.3333, 0.0, 0.167], ["Si", 0.1667, 0.1667, 0.167], ["Si", 0.3333, 0.5, 0.167], ["Si", 0.5, 0.8333, 0.167], ["Si", 0.5, 0.3333, 0.167], ["Si", 0.6667, 0.6667, 0.167], ["Si", 0.8333, 0.0, 0.167], ["Si", 0.6667, 0.1667, 0.167], ["Si", 0.8333, 0.5, 0.167], ["Si", 0.0, 0.8333, 0.167], ["Si", 0.0, 0.3333, 0.167], ["C", 1.0, 0.5, 0.1808], ["C", 0.1667, 0.8333, 0.1808], ["C", 0.0, 0.0, 0.1808], ["C", 0.1667, 0.3333, 0.1808], ["C", 0.3333, 0.6667, 0.1808], ["C", 0.3333, 0.1667, 0.1808], ["C", 0.5, 0.5, 0.1808], ["C", 0.6667, 0.8333, 0.1808], ["C", 0.5, 1.0, 0.1808], ["C", 0.6667, 0.3333, 0.1808], ["C", 0.8333, 0.6667, 0.1808], ["C", 0.8333, 0.1667, 0.1808], ["Si", 1.0, 0.5, 0.2226], ["Si", 0.1667, 0.8333, 0.2226], ["Si", 0.0, 0.0, 0.2226], ["Si", 0.1667, 0.3333, 0.2226], ["Si", 0.3333, 0.6667, 0.2226], ["Si", 0.3333, 0.1667, 0.2226], ["Si", 0.5, 0.5, 0.2226], ["Si", 0.6667, 0.8333, 0.2226], ["Si", 0.5, 1.0, 0.2226], ["Si", 0.6667, 0.3333, 0.2226], ["Si", 0.8333, 0.6667, 0.2226], ["Si", 0.8333, 0.1667, 0.2226], ["C", 0.1667, 0.6667, 0.2366], ["C", 0.3333, 0.0, 0.2366], ["C", 0.1667, 0.1667, 0.2366], ["C", 0.3333, 0.5, 0.2366], ["C", 0.5, 0.8333, 0.2366], ["C", 0.5, 0.3333, 0.2366], ["C", 0.6667, 0.6667, 0.2366], ["C", 0.8333, 0.0, 0.2366], ["C", 0.6667, 0.1667, 0.2366], ["C", 0.8333, 0.5, 0.2366], ["C", 0.0, 0.8333, 0.2366], ["C", 0.0, 0.3333, 0.2366], ["H", 0.1667, 0.6667, 0.2602], ["H", 0.3333, 0.0, 0.2602], ["H", 0.1667, 0.1667, 0.2602], ["H", 0.3333, 0.5, 0.2602], ["H", 0.5, 0.8333, 0.2602], ["H", 0.5, 0.3333, 0.2602], ["H", 0.6667, 0.6667, 0.2602], ["H", 0.8333, 0.0, 0.2602], ["H", 0.6667, 0.1667, 0.2602], ["H", 0.8333, 0.5, 0.2602], ["H", 0.0, 0.8333, 0.2602], ["H", 0.0, 0.3333, 0.2602], ["O", 0.9845, 0.5135, 0.6438], ["O", 0.0895, 0.5151, 0.8721], ["O", 0.3346, 0.173, 0.6423], ["Al", 0.4162, 0.9688, 0.767], ["O", 0.0452, 0.7652, 0.7677], ["O", 0.4297, 0.7638, 0.6946], ["O", 0.0113, 0.8667, 0.6835], ["O", 0.5945, 0.4836, 0.7877], ["Al", 0.9693, 0.4469, 0.8383], ["O", 0.8106, 0.1127, 0.7981], ["O", 0.2987, 0.7446, 0.91], ["O", 0.2906, 0.986, 0.9179], ["Al", 0.4203, 0.6052, 0.8471], ["O", 0.013, 0.2927, 0.9125], ["Al", 0.9588, 0.8647, 0.7791], ["Ge", 0.672, 0.5187, 0.6936], ["O", 0.9707, 0.3035, 0.6871], ["O", 0.0011, 0.4955, 0.9644], ["O", 0.8438, 0.3814, 0.8064], ["O", 0.583, 0.7551, 0.8687], ["O", 0.1098, 0.0449, 0.8734], ["O", 0.2979, 0.2664, 0.8111], ["O", 0.1548, 0.8347, 0.6431], ["O", 0.3312, 0.9909, 0.8001], ["O", 0.5934, 0.4522, 0.8919], ["Al", 0.7309, 0.4019, 0.8859], ["O", 0.1785, 0.33, 0.642], ["Al", 0.672, 0.651, 0.8813], ["O", 0.4728, 0.986, 0.961], ["O", 0.8444, 0.5385, 0.6868], ["O", 0.8466, 0.6912, 0.9653], ["Al", 0.3913, 0.1786, 0.801], ["O", 0.6713, 0.385, 0.964], ["O", 0.6847, 0.8389, 0.9635], ["O", 0.3445, 0.6714, 0.6409], ["O", 0.3513, 0.4105, 0.7527], ["O", 0.0516, 0.6288, 0.8217], ["Al", 0.9454, 0.5842, 0.7887], ["Al", 0.7584, 0.0855, 0.7604], ["O", 0.819, 0.829, 0.7559], ["Al", 0.482, 0.7108, 0.7827], ["O", 0.9743, 0.5201, 0.755], ["O", 0.5823, 0.0071, 0.8332], ["Al", 0.8129, 0.1388, 0.7039], ["O", 0.438, 0.2131, 0.7631], ["Ge", 0.3304, 0.3258, 0.9507], ["O", 0.6824, 0.3239, 0.6422], ["Al", 0.9538, 0.6911, 0.8479], ["O", 0.8915, 0.2286, 0.7401], ["Al", 0.6972, 0.8063, 0.729], ["Ge", 0.0018, 0.6994, 0.6688], ["O", 0.3872, 0.1906, 0.8702], ["Al", 0.8478, 0.8669, 0.6663], ["O", 0.861, 0.1959, 0.6403], ["Al", 0.6644, 0.9002, 0.8421], ["O", 0.2928, 0.3027, 0.9142], ["O", 0.5557, 0.228, 0.8223], ["Ge", 0.6695, 0.625, 0.812], ["Al", 0.9253, 0.3683, 0.9369], ["O", 0.3763, 0.5563, 0.8059], ["O", 0.6987, 0.7104, 0.6937], ["Al", 0.9245, 0.9502, 0.8774], ["O", 0.5726, 0.551, 0.8445], ["Al", 0.0389, 0.3976, 0.7502], ["Ge", 0.2707, 0.3812, 0.7887], ["Al", 0.1145, 0.3667, 0.8776], ["O", 0.0167, 0.2937, 0.8427], ["Al", 0.5336, 0.1705, 0.6677], ["O", 0.8444, 0.5038, 0.8575], ["O", 0.8478, 0.0097, 0.8499], ["Al", 0.3673, 0.6068, 0.7194], ["Al", 0.0267, 0.1909, 0.6663], ["O", 0.1593, 0.3066, 0.9638], ["Al", 0.4024, 0.3511, 0.8831], ["O", 0.6947, 0.2002, 0.6885], ["O", 0.8492, 0.7646, 0.8654], ["O", 0.3351, 0.1785, 0.9659], ["O", 0.6659, 0.2188, 0.8798], ["O", 0.4146, 0.8234, 0.7886], ["Al", 0.754, 0.5392, 0.941], ["O", 0.8502, 0.7015, 0.6427], ["O", 0.3883, 0.5106, 0.6903], ["Al", 0.3459, 0.3488, 0.6673], ["O", 0.4795, 0.4887, 0.9635], ["Al", 0.2181, 0.7006, 0.8763], ["O", 0.3263, 0.6965, 0.9635], ["O", 0.485, 0.5094, 0.642], ["O", 0.8895, 0.9799, 0.9144], ["O", 0.6631, 0.816, 0.6443], ["O", 0.5104, 0.0292, 0.6421], ["Al", 0.9593, 0.1291, 0.8188], ["Al", 0.328, 0.8562, 0.6975], ["Ge", 0.5092, 0.3942, 0.7541], ["O", 0.111, 0.7877, 0.8711], ["O", 0.1647, 0.8288, 0.9642], ["O", 0.1331, 0.7148, 0.6979], ["O", 0.8715, 0.0275, 0.6852], ["Al", 0.8226, 0.8354, 0.9434], ["O", 0.5182, 0.6921, 0.7458], ["Al", 0.3817, 0.8797, 0.824], ["O", 0.8591, 0.6919, 0.8092], ["Ge", 0.3127, 0.8448, 0.9419], ["O", 0.0951, 0.3399, 0.7829], ["O", 0.2041, 0.5595, 0.7375], ["Ge", 0.5158, 0.139, 0.8577], ["Al", 0.4767, 0.6701, 0.6636], ["O", 0.3597, 0.9626, 0.8583], ["O", 0.3531, 0.0269, 0.6861], ["O", 0.9843, 0.0047, 0.9636], ["O", 0.5186, 0.3492, 0.6826], ["Al", 0.6959, 0.1948, 0.8053], ["O", 0.6368, 0.7782, 0.8083], ["O", 0.8636, 0.1953, 0.9599], ["Al", 0.9795, 0.1418, 0.9389], ["O", 0.0019, 0.0147, 0.6409], ["O", 0.339, 0.7197, 0.8458], ["Al", 0.848, 0.3363, 0.6637], ["O", 0.7397, 0.6786, 0.9188], ["Ge", 0.2292, 0.9846, 0.8831], ["Al", 0.191, 0.0284, 0.6705], ["O", 0.6959, 0.9735, 0.7293], ["O", 0.3091, 0.4422, 0.8681], ["O", 0.187, 0.187, 0.684], ["O", 0.3097, 0.8632, 0.7376], ["O", 0.8328, 0.4506, 0.9185], ["O", 0.6052, 0.1026, 0.7711], ["O", 0.0134, 0.0172, 0.8007], ["Al", 0.1237, 0.6933, 0.739], ["O", 0.6563, 0.4965, 0.7322]]}, "structure_after_r2scan": {"lattice_angstrom": [[9.228, 5.328, 0.0], [-9.228, 5.328, 0.0], [0.0, 0.0, 45.24]], "sites_fractional": [["Si", 0.0012, 0.5045, 0.6069], ["Si", 0.1667, 0.834, 0.606], ["Si", 0.002, 0.0028, 0.6043], ["Si", 0.1701, 0.3355, 0.6056], ["Si", 0.3352, 0.6675, 0.6056], ["Si", 0.3334, 0.1662, 0.6054], ["Si", 0.4991, 0.5003, 0.6055], ["Si", 0.6654, 0.8314, 0.6073], ["Si", 0.5035, 0.0041, 0.6068], ["Si", 0.6706, 0.3319, 0.6062], ["Si", 0.8351, 0.6707, 0.6057], ["Si", 0.8376, 0.1707, 0.6051], ["C", 0.1675, 0.6682, 0.5928], ["C", 0.3334, 0.9998, 0.5925], ["C", 0.1684, 0.1682, 0.5913], ["C", 0.3342, 0.5005, 0.5912], ["C", 0.5024, 0.836, 0.5927], ["C", 0.5024, 0.3335, 0.593], ["C", 0.6671, 0.6669, 0.5924], ["C", 0.8323, 0.9993, 0.5926], ["C", 0.6697, 0.1679, 0.5913], ["C", 0.8341, 0.5026, 0.5927], ["C", 0.0014, 0.8352, 0.5915], ["C", 0.0043, 0.3391, 0.5921], ["Si", 0.1665, 0.6666, 0.5505], ["Si", 0.333, 0.9995, 0.5504], ["Si", 0.167, 0.1669, 0.5499], ["Si", 0.3331, 0.4998, 0.55], ["Si", 0.501, 0.8342, 0.5507], ["Si", 0.5005, 0.3332, 0.5505], ["Si", 0.6666, 0.6667, 0.5504], ["Si", 0.8322, 0.9992, 0.5504], ["Si", 0.6671, 0.1666, 0.5501], ["Si", 0.8332, 0.5002, 0.5505], ["Si", 0.0004, 0.8336, 0.55], ["Si", 0.0011, 0.3351, 0.5503], ["C", 0.1667, 0.5, 0.5363], ["C", 0.3333, 0.8333, 0.5363], ["C", 0.1667, 1.0, 0.5363], ["C", 0.3333, 0.3333, 0.5363], ["C", 0.5, 0.6667, 0.5363], ["C", 0.5, 0.1667, 0.5363], ["C", 0.6667, 0.5, 0.5363], ["C", 0.8333, 0.8333, 0.5363], ["C", 0.6667, 1.0, 0.5363], ["C", 0.8333, 0.3333, 0.5363], ["C", 0.0, 0.6667, 0.5363], ["C", 0.0, 0.1667, 0.5363], ["Si", 0.1667, 0.5, 0.4944], ["Si", 0.3333, 0.8333, 0.4944], ["Si", 0.1667, 1.0, 0.4944], ["Si", 0.3333, 0.3333, 0.4944], ["Si", 0.5, 0.6667, 0.4944], ["Si", 0.5, 0.1667, 0.4944], ["Si", 0.6667, 0.5, 0.4944], ["Si", 0.8333, 0.8333, 0.4944], ["Si", 0.6667, 1.0, 0.4944], ["Si", 0.8333, 0.3333, 0.4944], ["Si", 0.0, 0.6667, 0.4944], ["Si", 0.0, 0.1667, 0.4944], ["C", 0.1667, 0.6667, 0.4805], ["C", 0.3333, 0.0, 0.4805], ["C", 0.1667, 0.1667, 0.4805], ["C", 0.3333, 0.5, 0.4805], ["C", 0.5, 0.8333, 0.4805], ["C", 0.5, 0.3333, 0.4805], ["C", 0.6667, 0.6667, 0.4805], ["C", 0.8333, 0.0, 0.4805], ["C", 0.6667, 0.1667, 0.4805], ["C", 0.8333, 0.5, 0.4805], ["C", 0.0, 0.8333, 0.4805], ["C", 0.0, 0.3333, 0.4805], ["Si", 0.1667, 0.6667, 0.4388], ["Si", 0.3333, 0.0, 0.4388], ["Si", 0.1667, 0.1667, 0.4388], ["Si", 0.3333, 0.5, 0.4388], ["Si", 0.5, 0.8333, 0.4388], ["Si", 0.5, 0.3333, 0.4388], ["Si", 0.6667, 0.6667, 0.4388], ["Si", 0.8333, 0.0, 0.4388], ["Si", 0.6667, 0.1667, 0.4388], ["Si", 0.8333, 0.5, 0.4388], ["Si", 0.0, 0.8333, 0.4388], ["Si", 0.0, 0.3333, 0.4388], ["C", 1.0, 0.5, 0.425], ["C", 0.1667, 0.8333, 0.425], ["C", 0.0, 0.0, 0.425], ["C", 0.1667, 0.3333, 0.425], ["C", 0.3333, 0.6667, 0.425], ["C", 0.3333, 0.1667, 0.425], ["C", 0.5, 0.5, 0.425], ["C", 0.6667, 0.8333, 0.425], ["C", 0.5, 1.0, 0.425], ["C", 0.6667, 0.3333, 0.425], ["C", 0.8333, 0.6667, 0.425], ["C", 0.8333, 0.1667, 0.425], ["Si", 1.0, 0.5, 0.3831], ["Si", 0.1667, 0.8333, 0.3831], ["Si", 0.0, 0.0, 0.3831], ["Si", 0.1667, 0.3333, 0.3831], ["Si", 0.3333, 0.6667, 0.3831], ["Si", 0.3333, 0.1667, 0.3831], ["Si", 0.5, 0.5, 0.3831], ["Si", 0.6667, 0.8333, 0.3831], ["Si", 0.5, 1.0, 0.3831], ["Si", 0.6667, 0.3333, 0.3831], ["Si", 0.8333, 0.6667, 0.3831], ["Si", 0.8333, 0.1667, 0.3831], ["C", 0.1667, 0.6667, 0.3692], ["C", 0.3333, 0.0, 0.3692], ["C", 0.1667, 0.1667, 0.3692], ["C", 0.3333, 0.5, 0.3692], ["C", 0.5, 0.8333, 0.3692], ["C", 0.5, 0.3333, 0.3692], ["C", 0.6667, 0.6667, 0.3692], ["C", 0.8333, 0.0, 0.3692], ["C", 0.6667, 0.1667, 0.3692], ["C", 0.8333, 0.5, 0.3692], ["C", 0.0, 0.8333, 0.3692], ["C", 0.0, 0.3333, 0.3692], ["H", 0.1667, 0.6667, 0.3455], ["H", 0.3333, 0.0, 0.3455], ["H", 0.1667, 0.1667, 0.3455], ["H", 0.3333, 0.5, 0.3455], ["H", 0.5, 0.8333, 0.3455], ["H", 0.5, 0.3333, 0.3455], ["H", 0.6667, 0.6667, 0.3455], ["H", 0.8333, 0.0, 0.3455], ["H", 0.6667, 0.1667, 0.3455], ["H", 0.8333, 0.5, 0.3455], ["H", 0.0, 0.8333, 0.3455], ["H", 0.0, 0.3333, 0.3455], ["Si", 0.0013, 0.4999, 0.0], ["Si", 0.1648, 0.8298, 0.9998], ["Si", 0.9975, 0.9996, 0.0006], ["Si", 0.1624, 0.3286, 0.0014], ["Si", 0.3304, 0.6702, 0.9989], ["Si", 0.3327, 0.1634, 0.002], ["Si", 0.4954, 0.4978, 0.0005], ["Si", 0.665, 0.8321, 0.9989], ["Si", 0.4941, 0.9944, 0.9971], ["Si", 0.6649, 0.3407, 0.999], ["Si", 0.8352, 0.6684, 0.0018], ["Si", 0.8337, 0.1683, 0.9982], ["C", 0.1642, 0.6651, 0.0146], ["C", 0.3322, 0.9972, 0.0138], ["C", 0.1646, 0.164, 0.0146], ["C", 0.3292, 0.4998, 0.0129], ["C", 0.5004, 0.8336, 0.0132], ["C", 0.4979, 0.3332, 0.0147], ["C", 0.6642, 0.6644, 0.0134], ["C", 0.8312, 0.0017, 0.0132], ["C", 0.6644, 0.1677, 0.0099], ["C", 0.8347, 0.5011, 0.014], ["C", 0.0004, 0.8354, 0.0139], ["C", 0.9978, 0.331, 0.0137], ["Si", 0.1662, 0.6664, 0.0557], ["Si", 0.3333, 0.999, 0.0555], ["Si", 0.1658, 0.1657, 0.0561], ["Si", 0.3324, 0.5002, 0.0553], ["Si", 0.5002, 0.8336, 0.0549], ["Si", 0.5001, 0.3335, 0.0559], ["Si", 0.6655, 0.6658, 0.0555], ["Si", 0.8326, 0.0007, 0.0552], ["Si", 0.666, 0.1663, 0.0543], ["Si", 0.8337, 0.5002, 0.0556], ["Si", 0.0006, 0.8338, 0.0558], ["Si", 0.9996, 0.3327, 0.0556], ["C", 0.1667, 0.5, 0.0694], ["C", 0.3333, 0.8333, 0.0694], ["C", 0.1667, 1.0, 0.0694], ["C", 0.3333, 0.3333, 0.0694], ["C", 0.5, 0.6667, 0.0694], ["C", 0.5, 0.1667, 0.0694], ["C", 0.6667, 0.5, 0.0694], ["C", 0.8333, 0.8333, 0.0694], ["C", 0.6667, 1.0, 0.0694], ["C", 0.8333, 0.3333, 0.0694], ["C", 0.0, 0.6667, 0.0694], ["C", 0.0, 0.1667, 0.0694], ["Si", 0.1667, 0.5, 0.1113], ["Si", 0.3333, 0.8333, 0.1113], ["Si", 0.1667, 1.0, 0.1113], ["Si", 0.3333, 0.3333, 0.1113], ["Si", 0.5, 0.6667, 0.1113], ["Si", 0.5, 0.1667, 0.1113], ["Si", 0.6667, 0.5, 0.1113], ["Si", 0.8333, 0.8333, 0.1113], ["Si", 0.6667, 1.0, 0.1113], ["Si", 0.8333, 0.3333, 0.1113], ["Si", 0.0, 0.6667, 0.1113], ["Si", 0.0, 0.1667, 0.1113], ["C", 0.1667, 0.6667, 0.1253], ["C", 0.3333, 0.0, 0.1253], ["C", 0.1667, 0.1667, 0.1253], ["C", 0.3333, 0.5, 0.1253], ["C", 0.5, 0.8333, 0.1253], ["C", 0.5, 0.3333, 0.1253], ["C", 0.6667, 0.6667, 0.1253], ["C", 0.8333, 0.0, 0.1253], ["C", 0.6667, 0.1667, 0.1253], ["C", 0.8333, 0.5, 0.1253], ["C", 0.0, 0.8333, 0.1253], ["C", 0.0, 0.3333, 0.1253], ["Si", 0.1667, 0.6667, 0.167], ["Si", 0.3333, 0.0, 0.167], ["Si", 0.1667, 0.1667, 0.167], ["Si", 0.3333, 0.5, 0.167], ["Si", 0.5, 0.8333, 0.167], ["Si", 0.5, 0.3333, 0.167], ["Si", 0.6667, 0.6667, 0.167], ["Si", 0.8333, 0.0, 0.167], ["Si", 0.6667, 0.1667, 0.167], ["Si", 0.8333, 0.5, 0.167], ["Si", 0.0, 0.8333, 0.167], ["Si", 0.0, 0.3333, 0.167], ["C", 1.0, 0.5, 0.1808], ["C", 0.1667, 0.8333, 0.1808], ["C", 0.0, 0.0, 0.1808], ["C", 0.1667, 0.3333, 0.1808], ["C", 0.3333, 0.6667, 0.1808], ["C", 0.3333, 0.1667, 0.1808], ["C", 0.5, 0.5, 0.1808], ["C", 0.6667, 0.8333, 0.1808], ["C", 0.5, 1.0, 0.1808], ["C", 0.6667, 0.3333, 0.1808], ["C", 0.8333, 0.6667, 0.1808], ["C", 0.8333, 0.1667, 0.1808], ["Si", 1.0, 0.5, 0.2226], ["Si", 0.1667, 0.8333, 0.2226], ["Si", 0.0, 0.0, 0.2226], ["Si", 0.1667, 0.3333, 0.2226], ["Si", 0.3333, 0.6667, 0.2226], ["Si", 0.3333, 0.1667, 0.2226], ["Si", 0.5, 0.5, 0.2226], ["Si", 0.6667, 0.8333, 0.2226], ["Si", 0.5, 1.0, 0.2226], ["Si", 0.6667, 0.3333, 0.2226], ["Si", 0.8333, 0.6667, 0.2226], ["Si", 0.8333, 0.1667, 0.2226], ["C", 0.1667, 0.6667, 0.2366], ["C", 0.3333, 0.0, 0.2366], ["C", 0.1667, 0.1667, 0.2366], ["C", 0.3333, 0.5, 0.2366], ["C", 0.5, 0.8333, 0.2366], ["C", 0.5, 0.3333, 0.2366], ["C", 0.6667, 0.6667, 0.2366], ["C", 0.8333, 0.0, 0.2366], ["C", 0.6667, 0.1667, 0.2366], ["C", 0.8333, 0.5, 0.2366], ["C", 0.0, 0.8333, 0.2366], ["C", 0.0, 0.3333, 0.2366], ["H", 0.1667, 0.6667, 0.2602], ["H", 0.3333, 0.0, 0.2602], ["H", 0.1667, 0.1667, 0.2602], ["H", 0.3333, 0.5, 0.2602], ["H", 0.5, 0.8333, 0.2602], ["H", 0.5, 0.3333, 0.2602], ["H", 0.6667, 0.6667, 0.2602], ["H", 0.8333, 0.0, 0.2602], ["H", 0.6667, 0.1667, 0.2602], ["H", 0.8333, 0.5, 0.2602], ["H", 0.0, 0.8333, 0.2602], ["H", 0.0, 0.3333, 0.2602], ["O", 0.9859, 0.5108, 0.644], ["O", 0.0896, 0.4929, 0.8718], ["O", 0.3314, 0.1663, 0.6423], ["Al", 0.4117, 0.946, 0.7671], ["O", 0.0412, 0.7425, 0.7677], ["O", 0.4263, 0.7519, 0.6945], ["O", 0.0063, 0.8541, 0.6836], ["O", 0.5894, 0.4567, 0.7873], ["Al", 0.9664, 0.4228, 0.8383], ["O", 0.8083, 0.0882, 0.7981], ["O", 0.299, 0.7314, 0.9102], ["O", 0.2923, 0.9715, 0.9176], ["Al", 0.4172, 0.5809, 0.8463], ["O", 0.0103, 0.276, 0.9125], ["Al", 0.9537, 0.8394, 0.7794], ["Ge", 0.6682, 0.5035, 0.6932], ["O", 0.9677, 0.2939, 0.6878], ["O", 0.9991, 0.4876, 0.9642], ["O", 0.8398, 0.3554, 0.8066], ["O", 0.5784, 0.7302, 0.8684], ["O", 0.1052, 0.0192, 0.8733], ["O", 0.2899, 0.2404, 0.8102], ["O", 0.1533, 0.8307, 0.6431], ["O", 0.3273, 0.9677, 0.8002], ["O", 0.5908, 0.4311, 0.8916], ["Al", 0.7275, 0.3794, 0.8862], ["O", 0.1763, 0.3236, 0.642], ["Al", 0.6684, 0.6283, 0.8809], ["O", 0.4721, 0.9764, 0.9611], ["O", 0.8413, 0.5249, 0.6864], ["O", 0.8442, 0.6817, 0.965], ["Al", 0.3867, 0.1551, 0.8008], ["O", 0.6676, 0.3761, 0.9639], ["O", 0.6824, 0.8311, 0.9634], ["O", 0.3437, 0.6649, 0.6409], ["O", 0.3492, 0.3861, 0.752], ["O", 0.0473, 0.6041, 0.8215], ["Al", 0.9415, 0.5595, 0.7885], ["Al", 0.7566, 0.0624, 0.7603], ["O", 0.8113, 0.8024, 0.7567], ["Al", 0.4762, 0.6869, 0.7822], ["O", 0.9702, 0.4985, 0.7545], ["O", 0.5787, 0.9827, 0.833], ["Al", 0.8088, 0.1253, 0.7036], ["O", 0.4356, 0.1882, 0.763], ["Ge", 0.3268, 0.3181, 0.9507], ["O", 0.6817, 0.3175, 0.6425], ["Al", 0.9509, 0.6661, 0.848], ["O", 0.8857, 0.2082, 0.7401], ["Al", 0.6937, 0.7844, 0.7291], ["Ge", 0.9989, 0.6886, 0.6678], ["O", 0.3843, 0.1698, 0.87], ["Al", 0.8468, 0.8578, 0.6656], ["O", 0.8626, 0.1929, 0.6406], ["Al", 0.6593, 0.8752, 0.842], ["O", 0.2901, 0.2872, 0.9141], ["O", 0.5511, 0.2031, 0.822], ["Ge", 0.6645, 0.5997, 0.8112], ["Al", 0.9276, 0.3576, 0.9373], ["O", 0.3718, 0.5319, 0.8052], ["O", 0.696, 0.6929, 0.6942], ["Al", 0.9201, 0.926, 0.8777], ["O", 0.5699, 0.5272, 0.8439], ["Al", 0.0361, 0.3779, 0.7487], ["Ge", 0.2669, 0.3574, 0.7875], ["Al", 0.1123, 0.3435, 0.8775], ["O", 0.0134, 0.2684, 0.8427], ["Al", 0.5317, 0.161, 0.6676], ["O", 0.8427, 0.4793, 0.8579], ["O", 0.8424, 0.9833, 0.85], ["Al", 0.3641, 0.594, 0.7183], ["Al", 0.0239, 0.1828, 0.6659], ["O", 0.1579, 0.3012, 0.9638], ["Al", 0.3995, 0.3294, 0.8833], ["O", 0.6916, 0.1893, 0.6887], ["O", 0.8471, 0.7405, 0.8655], ["O", 0.3323, 0.1716, 0.9657], ["O", 0.6632, 0.197, 0.8792], ["O", 0.4082, 0.7987, 0.7884], ["Al", 0.7553, 0.5271, 0.9409], ["O", 0.8481, 0.6932, 0.6427], ["O", 0.3853, 0.498, 0.6897], ["Al", 0.3411, 0.3361, 0.6664], ["O", 0.4748, 0.4811, 0.9633], ["Al", 0.2176, 0.6784, 0.8768], ["O", 0.3259, 0.6861, 0.9637], ["O", 0.484, 0.5009, 0.6419], ["O", 0.8851, 0.9626, 0.9142], ["O", 0.6623, 0.808, 0.6445], ["O", 0.5084, 0.0221, 0.642], ["Al", 0.9542, 0.102, 0.8194], ["Al", 0.3233, 0.8434, 0.697], ["Ge", 0.5061, 0.3686, 0.7532], ["O", 0.1086, 0.7634, 0.871], ["O", 0.164, 0.8203, 0.9639], ["O", 0.1286, 0.7017, 0.6974], ["O", 0.8693, 0.0176, 0.6846], ["Al", 0.8161, 0.8207, 0.9435], ["O", 0.513, 0.6709, 0.7453], ["Al", 0.3772, 0.8557, 0.8239], ["O", 0.8533, 0.6649, 0.8091], ["Ge", 0.3126, 0.8319, 0.9424], ["O", 0.0936, 0.3211, 0.7813], ["O", 0.2006, 0.5425, 0.7366], ["Ge", 0.5119, 0.1167, 0.8575], ["Al", 0.4744, 0.6587, 0.6628], ["O", 0.3565, 0.9407, 0.858], ["O", 0.3485, 0.015, 0.686], ["O", 0.9809, 0.9947, 0.9636], ["O", 0.5135, 0.3345, 0.6828], ["Al", 0.6918, 0.1689, 0.8053], ["O", 0.6292, 0.7519, 0.8083], ["O", 0.8621, 0.1862, 0.9599], ["Al", 0.9731, 0.126, 0.9389], ["O", 0.0019, 0.0078, 0.6409], ["O", 0.3364, 0.6963, 0.8458], ["Al", 0.8465, 0.331, 0.6643], ["O", 0.7349, 0.6619, 0.9186], ["Ge", 0.2259, 0.961, 0.883], ["Al", 0.186, 0.0167, 0.6698], ["O", 0.6959, 0.9527, 0.729], ["O", 0.3064, 0.4187, 0.8674], ["O", 0.1824, 0.1758, 0.6838], ["O", 0.3048, 0.8449, 0.7373], ["O", 0.8303, 0.4339, 0.9186], ["O", 0.6016, 0.0756, 0.7713], ["O", 0.0081, 0.9904, 0.8014], ["Al", 0.1188, 0.6738, 0.7384], ["O", 0.6541, 0.4744, 0.7319]]}, "definitions": "The barrier for holes is the channel's valence edge less the insulator's, and that for electrons is the insulator's conduction edge less the channel's. By our own rule, the glass's valence edge passes over one filled level for every 20 anions, which in oxides usually puts it 0.2 to 0.7 eV under the highest, and with nitrogen can put it further. Its conduction edge passes over up to as many empty levels that are spread over fewer than ten atoms.", "run_times": ["r²SCAN and HSE06 on the channel's crystal (8 atoms): 8 s on 16 vCPUs (Intel Xeon).", "melt, quench and vibrations of the glass with PET-MAD, 6 runs (117 atoms): 2,836 to 7,201 s each on 4 vCPUs (AMD EPYC).", "r²SCAN relaxation of the glass in the DFT code, 6 runs (117 atoms): 116 to 403 s each on 16 vCPUs (AMD EPYC, Intel Xeon).", "levels of the glass in the DFT code, once with HSE06 and twice with dielectric-dependent PBE0, 6 runs (117 atoms): 180 to 620 s each on 16 vCPUs (AMD EPYC, Intel Xeon).", "melt and quench of the insulator on the channel with PET-MAD, 10 runs (297 atoms): 915 to 1,976 s each on 16 vCPUs (AMD EPYC, Intel Xeon).", "r²SCAN relaxation of the stack in the DFT code, 10 runs (393 atoms): 153 to 537 s each on 16 vCPUs (AMD EPYC, Intel Xeon)."]}